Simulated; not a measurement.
{"formula": "La2IrPdCu", "space_group": "P4/nmm", "property": "plasma frequency and Fermi velocity", "method": {"name": "r²SCAN", "program": "The DFT code and BoltzTraP2 26.3.1", "known_error": "In our tests on 28 metals, its plasma frequencies missed the measured ones by 13% in the median and were mostly too high, most of all in the magnets Fe and FeSn, at 1.7 and 2.6 times the measured."}, "notes": ["BoltzTraP2 interpolated the bands from 234 irreducible k-points. The sums over the Fermi surface are at 300 K, without spin–orbit coupling. The plasma frequency is Drude's, unscreened. All electrons are taken to have one mean free path λ, which isn't calculated. Correlations that make electrons heavier are left out."], "structure": {"origin_choice": 2, "cell": {"a": 4.167, "c": 13.375}, "sites": [["La", "2c", 0.25, 0.25, 0.1794], ["La", "2c", 0.25, 0.25, 0.6108], ["Ir", "2c", 0.25, 0.25, 0.385], ["Pd", "2c", 0.25, 0.25, 0.881], ["Cu", "2a", 0.75, 0.25, 0]], "relaxed_in": "r²SCAN", "starting_structure": "a calculated one from the Alexandria database"}, "values": {"plasma_frequency_eV": 3.26, "rms_fermi_velocity_1e5_m_per_s": 5.25, "resistivity_times_mean_free_path_1e-16_ohm_m2": 26.0, "lowest_plasma_frequency_eV": 1.79, "highest_plasma_frequency_eV": 3.79, "resistivity_times_mean_free_path_along_best_axis_1e-16_ohm_m2": 19.7, "resistivity_times_mean_free_path_along_worst_axis_1e-16_ohm_m2": 73.0}, "ground_state": {"method": "r²SCAN", "program": "dft", "energy_above_hull_meV_per_atom": 88, "magnetic_order": "none"}, "notes_on_the_results": {"notes": ["The plasma frequency is 3.79 eV in the ab plane and 1.79 along c, with a root mean square of 3.26. On their own k-mesh, these sums have 0.34 states per eV and atom at the Fermi level.", "The resistivity times λ is 19.7 × 10⁻¹⁶ Ω m² in the ab plane and 73.0 along c, with a harmonic mean of 26.0."]}, "run_times": {"this_property": ["r²SCAN single point with band energies (10 atoms, 196 k-points, bands at 45 k-points): 26 s on 4 vCPUs (Intel Xeon).", "r²SCAN single point with band energies, 4 runs (10 atoms, 196 k-points): from 11 s (bands at 98 k-points) to 29 s (bands at 320 k-points) on 16 vCPUs (Intel Xeon), summing to 83 s.", "BoltzTraP2, band interpolation and Boltzmann transport, 3 runs (10 atoms): from 2 s (4 bands, 45 irreducible k-points) to 3 s (4 bands, 234 irreducible k-points) on 4 vCPUs (AMD EPYC), summing to 8 s.", "Together these used 24 vCPU-minutes."]}}